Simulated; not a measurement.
{"formula": "MnPd12Cu6", "space_group": "R-3", "property": "magnetic ground state among collinear orders", "method": {"name": "r²SCAN", "program": "dft", "known_error": "On metals of V to Ni other than oxides and halides in our tests, it told rightly whether a magnet has a net moment or is an antiferromagnet in 82 of 96, made strong magnets' net moments 14% too large on average, and gave moments to 13 of 22 that have no magnetic order. Its competing phases and elements may have used any of our builds. Put on one zero, their energies agreed within 0.13 meV per atom in nine of ten, but about one magnetic run in fifty ended in another state."}, "notes": ["The moments are spins alone, and a site's is that within a sphere whose radius is about 0.4 of its atom's shortest bond.", "A label such as Pd1 counts that element's sites, in the structure's order.", "Plain r²SCAN's moments in the antiferromagnetic metals that we tested were about right where the measured ones are large, but 1 to 2 μB too high where those are about 2 μB or less. Plain r²SCAN also gives moments, small or large, to many metals that have no magnetic order."], "caution": "Some of these results are doubtful; see the notes after them.", "values": {"magnetic_order": "antiferromagnetic", "kind_of_order_is_decided_in_this_method": true, "net_moment_μB_per_formula_unit": 0.0, "site_moments_μB": {"Mn": [4.15, -4.15], "Pd1": [0.05, -0.05], "Pd2": [0.04, -0.04]}, "list_of_orders": [{"order": "the ground state's order (spins opposed in all of the Mn–Mn pairs at 6.62 Å and all at 7.14 Å)", "energy_meV_per_magnetic_atom": -8.7}, {"order": "spins opposed in none of the Mn–Mn pairs at 6.62 Å and 2/3 at 7.14 Å", "energy_meV_per_magnetic_atom": -4.9}, {"order": "spins opposed in all of the Mn–Mn pairs at 6.62 Å and 1/3 at 7.14 Å", "energy_meV_per_magnetic_atom": -0.8}, {"order": "parallel spins", "energy_meV_per_magnetic_atom": 0}]}, "structure": {"cell": {"a": 11.768, "c": 6.618}, "sites": [["Mn", "3a", 0, 0, 0], ["Pd", "18f", 0.0138, 0.1414, 0.6649], ["Pd", "18f", 0.0672, 0.5603, 0.6708], ["Cu", "18f", 0.0343, 0.2808, 0.3298]], "relaxed_in": "r²SCAN", "starting_structure": "a calculated one from the Alexandria database"}, "ground_state": {"method": "r²SCAN", "program": "dft", "energy_above_hull_meV_per_atom": 27}, "notes_on_the_results": {"notes": ["By their coarse meshes of k-points, the list's energies can be several meV off.", "Spins are opposed in all of the Mn–Mn pairs at 6.62 Å and in all at 7.14 Å. The spins form alternating (001) layers, 2.2 Å apart. With its spins parallel, the net moment is 5.48 μB per formula unit, which counts the spin outside the spheres too.", "This is the lowest state found from four collinear starts. The list's distances and energies, per Mn, are from rougher runs with fewer k-points, on the structure relaxed from parallel spins. With the two compared states relaxed and with the full k-points, this state lies 9.3 meV per Mn below parallel spins."]}}